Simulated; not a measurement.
{"formula": "FeAl2", "space_group": "Fd-3m", "property": "relaxed structure and formation energy", "method": {"name": "r²SCAN", "program": "dft", "known_error": "On magnetic metals in our tests, it missed measured formation enthalpies by 0.08 eV per atom and volumes by 2% on average. Its competing phases and elements may have used any of our builds. Put on one zero, their energies agreed within 0.13 meV per atom in nine of ten, but about one magnetic run in fifty ended in another state."}, "notes": ["A learned potential took the relaxation's first steps, and DFT finished it. No distortion of lower symmetry was looked for, except any that an order of spins or orbitals brings, so the crystal may be unstable against one.", "The hull is built from a list of measured and predicted phases of these elements, in the same method. Most of those were relaxed by a learned potential and then loosely by DFT, which in a few left the potential's cell as it was.", "In our tests the cohesive energies of 22 transition metals missed by 0.4 eV per atom on average, and a compound carries its elements' errors in proportion.", "The states at the Fermi level are averaged over about 0.1 eV.", "A label such as Al1 counts that element's sites, in the structure's order.", "The formation energy is relative to ferromagnetic bcc Fe and fcc Al.", "r²SCAN puts the magnetic metals Cr, Fe and Co too low in energy beside many of their compounds, so one that has been made can seem unstable, most of all where that element is among its competing phases. In our tests, the formation energies of CoSb, Co₂P, Zr₂Co, HfCo₂, FeGe, FeSi and Cr₃Si lay about 0.1 to 0.2 eV per atom above measured ones, but those of Pt's alloys with Cr or Fe (CrPt₃, FePt, FePt₃ and Fe₃Pt) lay about as far below.", "r²SCAN can give a metal moments that are too large, or that the real one lacks, and can choose the wrong order."], "values": {"formation_energy_eV_per_atom": -0.182, "energy_above_hull_meV_per_atom": 69, "cohesive_energy_eV_per_atom": 4.13, "band_gap_eV": 0.0, "states_at_fermi_level_per_eV_per_atom": 0.64, "unenhanced_sommerfeld_coefficient_mJ_per_K2_per_mol_of_atoms": 1.51, "density_g_per_cm3": 4.46, "volume_Å3_per_atom": 13.64, "magnetic_order": "antiferromagnetic", "kind_of_order_is_decided_in_this_method": true, "net_moment_μB_per_formula_unit": 0.0, "dimensions_of_bonding": 3, "is_polar": false, "nearest_neighbours_Å": {"Fe–Al": 2.43}, "neighbours": {"Fe": "9 Al (3 at 2.43, 3 at 2.49 and 3 at 2.68 Å) and 3 Fe at 2.85 Å [icosahedron]", "Al1": "6 Fe at 2.43 Å and 6 Al at 2.72 Å [icosahedron]", "Al2": "4 Fe (2 at 2.49 and 2 at 2.68 Å) and 10 Al (2 at 2.72, 4 at 2.84 and 4 at 3.10 Å)"}, "lowest_mixture_of_other_formulas": [{"formula": "Fe3Al4", "space_group": "C2/m", "share_of_atoms": 0.507, "formation_energy_eV_per_atom": -0.251, "structure_is_by_analogy": true}, {"formula": "Fe4Al13", "space_group": "C2/m", "share_of_atoms": 0.493, "formation_energy_eV_per_atom": -0.221, "structure_is_from": "the Materials Project"}], "energy_above_that_mixture_meV_per_atom": 54}, "measured": ["Measured on FeAl2 (P-1): formation enthalpy -18.9 kcal/mol (298 K)."], "structure": {"origin_choice": 2, "cell": {"a": 10.94}, "sites": [["Fe", "32e", 0.217, 0.217, 0.217], ["Al", "16c", 0, 0, 0], ["Al", "48f", 0.4248, 0.125, 0.125]], "relaxed_in": "r²SCAN", "before_relaxation": {"source": "a calculated one from the Open Quantum Materials Database", "space_group": "Fd-3m", "origin_choice": 2, "cell": {"a": 10.891}, "sites": [["Fe", "32e", 0.2175, 0.2175, 0.2175], ["Al", "16c", 0, 0, 0], ["Al", "48f", 0.4246, 0.125, 0.125]]}}, "notes_on_the_results": {"notes": ["The crystal lies 69 meV per atom above another structure of this formula, one built by analogy with a form of RuAl₂, in space group I4/mmm. That structure has a formation energy of −0.251 eV per atom and 12.4 Å³ per atom, and is listed with 3 atoms in its primitive cell. On its own mesh of k-points, that structure's gap is 0.5 eV in r²SCAN (a full calculation, which looks between those k-points, may find it up to 1 eV narrower, or closed)."]}, "run_times": {"relaxation_and_ground_state": ["The learned potential PET-OMat, first guess at the structure, which DFT may not use (24 atoms): 9 s on 4 vCPUs (AMD EPYC).", "r²SCAN single point, 4 runs (24 atoms, spin-polarised): from 24 s (3×3×3 k-mesh) to 47 s (128 k-points, light settings) on 4 vCPUs, summing to 2.4 min.", "r²SCAN single point, 2 runs (24 atoms, spin-polarised): 13 s (5×5×5 k-mesh, light settings) and 28 s (7×7×7 k-mesh) on 16 vCPUs (AMD EPYC).", "r²SCAN relaxation, 2 runs (24 atoms, 5×5×5 k-mesh, spin-polarised): 63 s (5 steps) and 68 s (6 steps) on 16 vCPUs (AMD EPYC).", "r²SCAN single point, 2 runs (24 atoms, 5×5×5 k-mesh, light settings): 13 s and 29 s (spin-polarised) on 4 vCPUs (AMD EPYC).", "r²SCAN single point, 23 runs (spin-polarised): from 8 s to 43 s (both of those: 24 atoms, 5×5×5 k-mesh, light settings) on 16 vCPUs, summing to 7.5 min.", "r²SCAN relaxation, 2 runs (24 atoms, 5×5×5 k-mesh, spin-polarised, 5 steps): 25 to 34 s each on 16 vCPUs.", "r²SCAN single point with band energies (24 atoms, 7×7×7 k-mesh, bands at 47 k-points, spin-polarised): 26 s on 16 vCPUs (AMD EPYC).", "Together these used 3.4 vCPU-hours."]}}